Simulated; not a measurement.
{"formula": "Ti2IBr3", "space_group": "Pmn2_1", "property": "orbital make-up of the electronic states", "method": {"name": "r²SCAN+U+rVV10 (U = 1.4 eV on Ti), with Löwdin's projections of the states", "program": "our DFT code", "known_error": "In our tests on eleven compounds of Cr to Ni, VASP's U, which acts on other orbitals than our DFT code's, gave the d states 1 to 9 points more of the valence edge, in one made the lowest empty state another band's, and moved the d states' centre up by up to 0.4 eV and the anion's p down by up to 0.6 in the five where those were compared, while another choice of orbitals often changes a share by 10 to 60% of itself."}, "notes": ["Our DFT code projects the states on free atoms' orbitals, made orthogonal by Löwdin's method, and our own script averages over energy, so counts and shares are approximate.", "A shell's centre is the mean energy of the middle 80% of its filled states, over all its element's atoms, and its marks are the means around their 10% and 90% points. Its count includes its share of the bonds, so a formally empty shell has one too.", "Energies are from the valence-band top, and states are counted down to −17 eV. A shell may have gaps between its marks, so its centre is a mean and needn't be a level. Weight in a distant band can pull a mark far out, and the centre too.", "The U lowers the filled states of the shell that it acts on and raises the empty ones, so these figures depend on its size.", "The shares of the highest filled and the lowest empty state are means over any states that are degenerate with them. Those within 0.3 eV can differ, since a flatter band nearby can outweigh that state.", "The rest of the states lies in shells that aren't named, such as most elements' outer s, or in no orbital, as between the atoms. Most metals' empty p shells aren't projected on, so their neighbours' counts and shares take in part of that weight.", "These states are calculated without spin–orbit coupling, which would split Br 4p and I 5p.", "The remaining notes are on the crystal's structure and ground state.", "In our tests on five chlorides and bromides, the gap in r²SCAN with a U was up to 1.5 eV too narrow.", "r²SCAN+U+rVV10 can choose the wrong magnetic order, or give one to a crystal that really has none."], "caution": "The crystal's structure or ground state is in some doubt; see the notes after the results.", "structure": {"cell": {"a": 3.977, "b": 6.868, "c": 12.925}, "sites": [["Ti", "2a", 0, -0.0864, -0.0022], ["Ti", "2a", 0, 0.5801, 0.5], ["I", "2a", 0, 0.9181, 0.6344], ["Br", "2a", 0, 0.2517, 0.3832], ["Br", "2a", 0, 0.251, 0.8857], ["Br", "2a", 0, 0.5849, 0.1149]], "relaxed_in": "r²SCAN+U+rVV10 (U = 1.4 eV on Ti)", "starting_structure": "a calculated one from the Open Quantum Materials Database"}, "values": {"filled_shells": {"Ti 3d": {"electrons_per_atom": 2.7, "centre_eV": -1.13, "lower_mark_eV": -4.5, "upper_mark_eV": -0.1}, "I 5p": {"electrons_per_atom": 5.4, "centre_eV": -2.94, "lower_mark_eV": -4.6, "upper_mark_eV": -2.0}, "Br 4p": {"electrons_per_atom": 5.5, "centre_eV": -3.79, "lower_mark_eV": -4.9, "upper_mark_eV": -2.7}}, "shares_within_0.3_eV_of_the_valence_band_top_percent": {"Ti 3d": 87, "Br 4p": 7, "I 5p": 4, "the rest": 2}, "shares_within_0.3_eV_of_the_conduction_band_bottom_percent": {"Ti 3d": 93, "Br 4p": 3, "I 5p": 1, "the rest": 3}, "shares_of_the_highest_filled_state_percent": {"Ti 3d": 82, "Br 4p": 10, "I 5p": 7, "the rest": 1}, "shares_of_the_lowest_empty_state_percent": {"Ti 3d": 90, "Br 4p": 2, "the rest": 8}}, "ground_state": {"method": "r²SCAN+U+rVV10", "program": "our DFT code", "energy_above_hull_meV_per_atom": 11, "magnetic_order": "antiferromagnetic"}, "notes_on_the_results": {"notes": ["The remaining notes are on the crystal's structure and ground state.", "The crystal's relaxation moved far from the starting structure.", "The electrons with a U may settle in several states, and this is the lowest that a search found in this cell."]}, "run_times": {"this_property": ["Our DFT code, r²SCAN+U+rVV10 single point with density of states (24 atoms, 48 k-points, 320-point k-mesh for the density of states, spin-polarised): 6.6 min on 16 vCPUs (Intel Xeon)."]}}